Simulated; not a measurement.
{"formula": "Zr6CuP2", "space_group": "P-62m", "property": "plasma frequency and Fermi velocity", "method": {"name": "r²SCAN", "program": "The DFT code and BoltzTraP2 26.3.1", "known_error": "In our tests on 28 metals, its plasma frequencies missed the measured ones by 13% in the median and were mostly too high, most of all in the magnets Fe and FeSn, at 1.7 and 2.6 times the measured."}, "notes": ["BoltzTraP2 interpolated the bands from 273 irreducible k-points. The sums over the Fermi surface are at 300 K, without spin–orbit coupling. The plasma frequency is Drude's, unscreened. All electrons are taken to have one mean free path λ, which isn't calculated. Correlations that make electrons heavier are left out."], "values": {"plasma_frequency_eV": 3.14, "rms_fermi_velocity_1e5_m_per_s": 2.75, "resistivity_times_mean_free_path_1e-16_ohm_m2": 15.3, "lowest_plasma_frequency_eV": 2.37, "highest_plasma_frequency_eV": 4.29, "resistivity_times_mean_free_path_along_best_axis_1e-16_ohm_m2": 8.4, "resistivity_times_mean_free_path_along_worst_axis_1e-16_ohm_m2": 25.8}, "structure": {"cell": {"a": 7.321, "c": 3.672}, "sites": [["Zr", "3f", 0.4155, 0, 0], ["Zr", "3g", 0.7446, 0, 0.5], ["Cu", "1a", 0, 0, 0], ["P", "2d", "1/3", "2/3", 0.5]], "relaxed_in": "r²SCAN", "starting_structure": "a calculated one from the Alexandria database"}, "ground_state": {"method": "r²SCAN", "program": "dft", "energy_above_hull_meV_per_atom": 67, "magnetic_order": "none"}, "notes_on_the_results": {"notes": ["The plasma frequency is 2.37 eV in the ab plane and 4.29 along c, with a root mean square of 3.14. On their own k-mesh, these sums have 0.95 states per eV and atom at the Fermi level.", "The resistivity times λ is 25.8 × 10⁻¹⁶ Ω m² in the ab plane and 8.40 along c, with a harmonic mean of 15.3."]}, "run_times": {"this_property": ["r²SCAN single point with band energies, 2 runs (9 atoms, 297 k-points): 17 s (bands at 56 k-points) and 24 s (bands at 120 k-points) on 4 vCPUs (AMD EPYC).", "r²SCAN single point with band energies, 3 runs (9 atoms, 297 k-points): from 12 s (bands at 273 k-points) to 16 s (bands at 320 k-points) on 16 vCPUs (AMD EPYC), summing to 43 s.", "BoltzTraP2, band interpolation and Boltzmann transport, 3 runs (9 atoms, 6 bands): from 4 s (56 irreducible k-points) to 7 s (120 irreducible k-points) on 4 vCPUs (Intel Xeon), summing to 15 s.", "Together these used 15 vCPU-minutes."]}}